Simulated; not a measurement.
{"fragment": "Al(CH3)3", "formula": "AlC3H9", "covered_by": "CH3*, 6 in the cell, or 5.9 a nm²", "face": "Ru(0001)", "about": "Part of a network of reactions for the thermal atomic layer deposition of Ru on itself. The slab was cut from the crystal at rev-vdW-DF2's lattice (a = 2.711, c = 4.276 Å), and is 6.4 Å thick, with its lowest 50% of atoms held. In rev-vdW-DF2's tests of this slab with Cl, CO and an adatom, a finer k-mesh than the energies' moved an energy of adsorption by up to 0.01 eV (0.5%), a wider cell (where the site was the same) by 0.01 eV (0.6%), and more held layers by 0.07 eV (3.3%), where the percentages are of those energies' mean size.", "method": "Plane-wave PAW DFT in our DFT code. rev-vdW-DF2 made the structures and vibrations, from starts that learned potentials proposed, and r²SCAN+rVV10, optB88-vdW and RPBE are single points on those structures. optB88-vdW is close kin to rev-vdW-DF2, so their agreement shows little. RPBE has no dispersion, so it binds large fragments too weakly, to the slab and to each other. A star marks what is adsorbed. Energies are electronic, with no zero-point energy unless they say so. PET-MAD ran with D3 dispersion. The slab is Ru64, with its lowest 32 atoms held, in a cell of 1.02 nm² by 25 Å, with a dipole correction. Its k-mesh is 2×2 shifted for structures and 3×3 shifted for energies, which are extrapolated from a Gaussian smearing of 0.2 eV. Each energy had a search for lower electronic states. rev-vdW-DF2's also tested for a magnet, and the other methods have spin only where it found one. In a bond or a structure the slab's atoms are marked (s) and the layer's (l), and z is from the slab's highest atom under the layer alone. Atoms count as bonded within 1.22 times the sum of their covalent radii plus 0.1 Å, and hollows of different stacking aren't told apart. Wavenumbers are with the slab held still, so by the reduced mass the stretch of a bond to one of its atoms is too low, by up to about half where that atom is much the lighter. The layer is held still too, so the stretch of a heavy atom's bond to one of its light atoms can be several times too low. The layer's copies are spectators, and whatever the equation names is added to them. Every structure has that same count, which stay whole on the slab but are arranged anew, and its energy is taken against the layer alone, as its own search arranged it, which needn't be the lowest way. What is added can squeeze the spectators into the rest of a small cell, which can cost more than on a wide face at this coverage. Only a metal atom that is added, bare or in a complex, may bond to spectators, and not if one of its ligands is their like. Any other bond to one counts as another species, and so as another step. Whether such a layer would form, or last at a process's temperature, isn't tested here.", "the_layer_alone_in_rev-vdW-DF2": {"copies_by_their_bonds": {"C to 3 Ru": 4, "C to 2 Ru": 2}}, "known_errors": ["Against 9 binding energies of H, O and small molecules on Ru, Rh and Ir, derived from measurements, the mean absolute error was 0.33 eV (29% of the mean size) in rev-vdW-DF2, 0.49 (43%) in r²SCAN+rVV10, 0.33 (29%) in optB88-vdW and 0.29 (25%) in RPBE. In rev-vdW-DF2, all of them were too strong. RPBE's error is mostly that of NH₃ and two alkanes, which it binds too weakly or not at all. In rev-vdW-DF2, 7 differences between them of over 0.2 eV (0.61 on average) were 25% off, and 100% had the right sign. So rev-vdW-DF2 missed our pass mark (0.2 eV and 25%, with differences under 50% off and 85% right in sign). Trends between faces are barely tested. No measured case had a halogen, a precursor or a large ligand, or was on Mo or a compound.", "In all 26 whole reactions that were checked against tabulated enthalpies (of metal halides, carbonyls and RuO₄), all four methods put the way from the gaseous precursor to the film too far uphill, by a mean 1.6 to 1.9 eV a molecule (47% to 57% of the mean size). Their spread doesn't show this error, and how it's shared among the steps is unknown.", "That check is of clean faces. Among spectators only two values were checked, water's binding among O on Ru and CO's barrier to burning among O on Rh (with 0.44 of a layer, against the measured 0.5), and the mean absolute error was 0.18 eV (20% of the mean size) in rev-vdW-DF2, 0.33 (37%) in r²SCAN+rVV10, 0.18 (21%) in optB88-vdW and 0.27 (30%) in RPBE. These are too few for a pass.", "A lower arrangement may exist. A fragment that is no step's reactant has seldom had such a start.", "Of 161 random states and tops on covered faces, a search twice as long from another seed found one lower by over 0.1 eV for 29 (18%), by 1.12 eV at most, and only a higher one for 25. It found one for 1 of the 2 that had none.", "In 14 random cases with no spin in the narrower cells, VASP's r²SCAN+rVV10 gave the saddles' heights over their two ends within 0.008 eV of this program's on average (1.0% of their mean size), and 0.04 eV at worst."], "search": "The learned potential PET-MAD relaxed 56 starts, and then 32 changes to the lowest. The starts brought the free molecule down onto the layer or into a hole in it, or took its poses from the clean face, so a lower form may lie behind a barrier. Some were set aside, as it bonded to a spectator (6 starts). Another learned potential relaxed the lowest again. DFT relaxed 6 of the proposed structures.", "reaction": "Al(CH3)3(g) → Al(CH3)3*", "its_energy_eV": {"covered": {"rev-vdW-DF2": -1.15, "r²SCAN+rVV10": -1.43, "optB88-vdW": -1.25, "RPBE": 0.56, "range": "1.99 eV, 181% of their mean size (0.28 eV without RPBE)", "signs": "differ, but only by RPBE's"}, "clean": {"rev-vdW-DF2": -1.86, "r²SCAN+rVV10": -2.34, "optB88-vdW": -1.74, "RPBE": -0.36}}, "rise_from_the_clean_face_eV": {"rev-vdW-DF2": 0.72, "r²SCAN+rVV10": 0.91, "optB88-vdW": 0.48, "RPBE": 0.91, "range": "0.43 eV, 57% of their mean size (0.43 eV without RPBE)", "signs": "agree"}, "entrance": "PET-MAD pressed the molecule through the layer onto the slab and lifted it off in several ways, and DFT relaxed only the highest point of the lowest one or two, with the height of its centre held and springs that keep its bonds from stretching far, which can raise it. A point whose layer then moved by over 0.8 Å is passed over, so the easiest way in may be lower. It lay 4.4 Å from the slab, and at -0.15 eV against the free molecule in rev-vdW-DF2. So no clear barrier over the gas was seen, but the potential may hide one further in.", "in_rev-vdW-DF2": {"bonded": "Al to 3 Ru; C to 1 Ru (×2)", "bonded_on_the_clean_face": "Al to 3 Ru; C to 1 Ru (×3)", "bonds_to_the_slab_Å": {"Al1–Ru(s)": [2.53, 2.58, 2.63], "C6–Ru(s)": [2.41], "C10–Ru(s)": [2.25]}, "own_bonds_Å": {"Al1–C2": 1.98, "Al1–C6": 2.1, "Al1–C10": 2.28}, "bader_charge_e": 0.34, "bader_charges_e": {"Al1": 2.12, "C2": -0.67, "C6": -0.63, "C10": -0.46}, "work_function_eV": {"the_layer_alone": 3.84, "with_it": 4.11}, "wavenumbers_cm-1": "86 102 147 157 172 191 200 221 242 270 292 327 377 406 480 552 609 644 654 672 698 1136 1167 1194 1360 1371 1381 1396 1398 1409 2834 2879 2888 2919 2934 2987 2991 2994 3004", "to_the_nearest_spectators_Å": ["H7–H(l) 2.11", "H7–H(l) 2.13", "H11–H(l) 2.14"], "structure_Å": "Al1 0.00 0.00 2.03; C2 0.96 -0.24 3.74; H3 0.37 0.16 4.59; H4 1.94 0.26 3.74; H5 1.13 -1.31 3.94; C6 -1.88 -0.83 2.43; H7 -2.80 -1.24 1.97; H8 -2.24 0.00 3.06; H9 -1.49 -1.63 3.08; C10 -0.33 2.25 2.22; H11 -0.77 3.26 2.09; H12 -1.04 1.79 2.94; H13 0.62 2.41 2.75; Ru(s) -1.56 -0.74 0.05; Ru(s) 1.21 -0.76 -0.05; Ru(s) -0.18 1.66 0.05; H(l) -4.81 -0.67 2.23; H(l) -3.51 -3.24 2.15; H(l) -2.88 3.56 2.38"}, "doubts": ["Some of these results are doubtful; see the notes after them."], "notes_on_the_results": {"doubts": ["In rev-vdW-DF2 2 of 5 starts of Al(CH3)3* on the clean face didn't stay as they were. The lowest of those became Al(CH3)* + 2 CH3*, 0.56 eV below the given state, which may be short-lived."]}, "run_times": ["a search for a fragment's layers with the learned potential PET-MAD (120 atoms): 2,572 s on 16 vCPUs (AMD EPYC).", "anneals by molecular dynamics, and relaxations with a learned potential, and not DFT (88 atoms): 100 s on one shared H100.", "relaxations with a learned potential, and not DFT, 2 runs (88 to 101 atoms): 2 s each on one shared H100.", "rev-vdW-DF2 relaxation of a slab in our DFT code, 11 runs (88 to 101 atoms): 51 to 830 s each on 16 vCPUs (AMD EPYC, Intel Xeon).", "rev-vdW-DF2 single point on a slab in our DFT code, with a search for lower electronic states, 7 runs (88 to 101 atoms): 25 to 727 s each on 16 vCPUs (AMD EPYC, Intel Xeon).", "a search for a fragment's poses with the learned potential PET-MAD (77 atoms): 966 s on 16 vCPUs (Intel Xeon).", "a search for a fragment's poses among spectators with the learned potential PET-MAD (101 atoms): 690 s on 16 vCPUs (AMD EPYC).", "r²SCAN+rVV10 single point on a slab in our DFT code, with a search for lower electronic states, 4 runs (88 to 101 atoms): 154 to 377 s each on 16 vCPUs (AMD EPYC, Intel Xeon).", "optB88-vdW single point on a slab in our DFT code, with a search for lower electronic states, 4 runs (88 to 101 atoms): 52 to 97 s each on 16 vCPUs (AMD EPYC).", "RPBE single point on a slab in our DFT code, with a search for lower electronic states, 4 runs (88 to 101 atoms): 59 to 104 s each on 16 vCPUs (AMD EPYC, Intel Xeon).", "rev-vdW-DF2 force constants of an adsorbate by finite differences in our DFT code, 3 runs (101 atoms): 314 to 1,064 s each on 16 vCPUs (AMD EPYC, Intel Xeon).", "rev-vdW-DF2 relaxation with a molecule's height held in our DFT code, with the learned potential PET-MAD choosing the steps, 2 runs (101 atoms): 109 to 176 s each on 16 vCPUs (AMD EPYC)."]}